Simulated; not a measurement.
{"reaction": "Si(NMe2)3(SH) → Si(NMe2)3 + SH", "what": "Loss of SH from tris(dimethylamino)(sulfanyl)silane as a radical, in the gas", "ligands": {"NMe2": "dimethylamido", "SH": "sulfanyl"}, "about": "Each species is calculated as one uncharged molecule in vacuum, in its lowest form found, whatever its form in a real solid, liquid or vapour. Molecules are chosen to fill series, and some have never been made.", "series": ["Loss of SH from M(NMe2)3(SH) as a radical, in the gas", "Loss of X from Si(NMe2)3X as a radical, in the gas", "Loss of SH from Si(SH)Z3 as a radical, in the gas"], "method": {"program": "The DFT code, in Gaussian basis sets, with all electrons and scalar relativity (X2C).", "structures": "Shapes, conformers and spins were searched with the learned potential OrbMol-v2. The lowest few of each spin were then relaxed in PBE0-D3(BJ), which also gave the harmonic vibrations. That used x2c-TZVPPall on C and H, and the energies' basis on other atoms.", "energies": "Single points on those structures, each with a search for lower electronic states, in x2c-TZVPPall (quadruple zeta from K on) with added diffuse functions, and with no counterpoise correction. Open shells are unrestricted, and so is a singlet where that lowers it. Each species has the spin that is lowest in ωB97M-V, which is the main method. ωB97M(2) is a double hybrid.", "CCSD(T)": "On restricted Hartree–Fock orbitals, in x2c-TZVPPall, plus MP2's change on going to x2c-QZVPPall with added diffuse functions. Hf to Hg instead have cc-pwCVTZ-PP and cc-pwCVQZ-PP, with core potentials. The valence is correlated, with any shells just under it, and the rest is frozen. It isn't extrapolated to a complete basis.", "thermal_terms": "An ideal gas at 1 bar, of rigid rotors with PBE0-D3(BJ)'s unscaled harmonic vibrations. The entropy of modes under about 100 cm⁻¹ is damped by Grimme's formula. Only one conformer counts, so entropies and free energies of floppy molecules are rough. All the methods share these terms, and the spin–orbit shift.", "charges_and_bond_orders": "Intrinsic charges and spin populations come from the DFT code's own form of intrinsic atomic orbitals, and bond orders are Wiberg–Mayer indices in similar orbitals.", "spin_orbit_coupling": "Only degenerate radicals' first-order lowering is counted, from their PBE0 orbitals, or for a free atom from the DFT code's built-in PBE atom."}, "check_against_measurements": "This reaction counts as unchecked, as the check had too few cases like it. On 36 measured main-group bond enthalpies (nearly all to H, halogens or alkyls, and none of them to Ga or In), ωB97M-V is off by a mean of 10 kJ/mol (3.1%), and passes the marks that were set beforehand.", "check_of_the_search": "Of 139 random reactions that were searched again, with 2.5 times the effort and other random starts, 0 of 263 species and 2 of 32 saddles came out over 4 kJ/mol lower. The largest fall in a barrier was 41 kJ/mol (13%). The reaction enthalpies moved by a mean of 0.1 kJ/mol (0.04%). That leaves out 1 whose repeat hadn't ended.", "products_less_reactants": {"enthalpy_at_298_K_kJ_per_mol": {"ωB97M-V": 408.2, "PBE0-D3(BJ)": 390.0, "r²SCAN-D4": 378.6, "ωB97M(2)": 403.8, "CCSD(T)": 396.8}, "agreement": "The 5 values agree on its sign. They span 30 kJ/mol, or 7% of ωB97M-V's.", "its_parts_kJ_per_mol": {"ωB97M-V electronic energy": 419.7, "spin–orbit shift": -2.3, "PBE0-D3(BJ) zero-point energy": -14.2, "heating to 298 K": 5.0}, "PBE0-D3(BJ)_entropy_at_298_K_J_per_mol_K": 170, "ωB97M-V_Gibbs_energy_at_1_bar_kJ_per_mol": {"298 K": 358, "500 K": 323, "700 K": 290}, "D3(BJ)_dispersion's_part_of_PBE0's_value_kJ_per_mol": 16.9}, "the_broken_bond_in_PBE0-D3(BJ)": {"ligand": "SH", "distances_Å": {"Si–S": 2.162}, "bond_order": 0.86, "relaxed_force_constant_N_per_m": 206, "ligand's_intrinsic_charge_e": -0.28, "ligand's_Bader_charge_e": -0.73, "electronic_energy_to_part_the_unrelaxed_fragments_kJ_per_mol": 405, "their_relaxation_afterwards_kJ_per_mol": {"the rest": -4, "the ligand": 0}}, "ceilings_on_the_rate": {"method": "A rough ceiling, as no path was searched: the equilibrium constant, times the rate at which the two products would rejoin if every collision of hard spheres 5 Å across did so, and at most kT/h. A barrier to rejoining, a change of spin or the need to line up makes the real rate lower, perhaps by powers of ten. It's the forward rate alone, in the high-pressure limit, so a small molecule at a reactor's pressure can be far slower, and a surface far faster. The rates aren't checked against measurements, and an error of 10 kJ/mol changes one 8-fold at 300 °C. The methods share their entropies, whose error can be tenfold too, and isn't in the spread.", "200 °C": {"log10_of_the_rate_per_s": {"ωB97M-V": -26.3, "PBE0-D3(BJ)": -24.3, "r²SCAN-D4": -23.1, "ωB97M(2)": -25.9, "CCSD(T)": -25.1}, "spread_across_methods_in_powers_of_ten": 3.3, "in_ωB97M-V": {"set_by": "the products' parting", "ΔH_kJ_per_mol": 408, "log10_of_the_prefactor_of_exp(−ΔH/RT)_per_s": 18.7}}, "300 °C": {"log10_of_the_rate_per_s": {"ωB97M-V": -18.5, "PBE0-D3(BJ)": -16.9, "r²SCAN-D4": -15.8, "ωB97M(2)": -18.1, "CCSD(T)": -17.5}, "spread_across_methods_in_powers_of_ten": 2.7, "in_ωB97M-V": {"set_by": "the products' parting", "ΔH_kJ_per_mol": 407, "log10_of_the_prefactor_of_exp(−ΔH/RT)_per_s": 18.6}}, "400 °C": {"log10_of_the_rate_per_s": {"ωB97M-V": -13.1, "PBE0-D3(BJ)": -11.7, "r²SCAN-D4": -10.8, "ωB97M(2)": -12.7, "CCSD(T)": -12.2}, "spread_across_methods_in_powers_of_ten": 2.3, "in_ωB97M-V": {"set_by": "the products' parting", "ΔH_kJ_per_mol": 407, "log10_of_the_prefactor_of_exp(−ΔH/RT)_per_s": 18.5}}}, "species": [{"species": "Si(NMe2)3(SH)", "name": "tris(dimethylamino)(sulfanyl)silane", "formula": "C6H19N3SSi", "spin": "singlet", "starts_relaxed": {"by the learned potential": 32, "by DFT, until clearly higher": 2}, "in_PBE0-D3(BJ)": {"bonds_to_the_centre": [{"ligand": "NMe2", "count": 3, "distances_Å": {"Si–N": 1.717}, "bond_order": 0.81, "relaxed_force_constant_N_per_m": 399, "ligand's_intrinsic_charge_e": -0.35}, {"ligand": "SH", "count": 1, "distances_Å": {"Si–S": 2.162}, "bond_order": 0.86, "relaxed_force_constant_N_per_m": 206, "ligand's_intrinsic_charge_e": -0.28}], "angles_degrees": {"N–Si–N": [106, 113], "N–Si–S": [104, 110, 112]}, "centre's_charge_e": {"intrinsic": 1.34, "Bader": 3.06}, "dipole_moment_D": 1.84, "highest_filled_level_eV": -6.22, "orbital_gap_eV": 5.92, "zero_point_energy_kJ_per_mol": 680.5, "entropy_at_298_K_J_per_mol_K": 535, "strongest_harmonic_infrared_bands_[cm⁻¹,km/mol]": [[1024, 377], [1334, 166], [2976, 159], [2984, 406], [3023, 182]], "atoms_Å": "Si 0.000 0.000 0.000; C -2.000 -1.899 0.173; N -1.095 -1.146 -0.658; C -1.557 -1.005 -2.017; H -2.989 -1.425 0.256; H -2.150 -2.904 -0.239; H -1.591 -2.008 1.177; H -1.684 -1.987 -2.489; H -0.833 -0.442 -2.608; H -2.525 -0.485 -2.076; C -0.497 0.002 2.751; N 0.371 -0.303 1.642; C 1.522 -1.087 2.017; H 0.037 0.573 3.520; H -1.348 0.598 2.421; H -0.885 -0.909 3.229; H 2.174 -1.243 1.158; H 1.237 -2.073 2.411; H 2.103 -0.577 2.795; C 2.348 1.042 -1.013; N 1.383 -0.029 -1.005; C 1.843 -1.213 -1.687; H 1.935 1.932 -0.539; H 2.625 1.307 -2.041; H 3.270 0.764 -0.483; H 1.091 -1.999 -1.632; H 2.047 -1.001 -2.744; H 2.774 -1.599 -1.248; S -0.846 1.989 0.032; H -1.463 1.849 -1.152"}}, {"species": "Si(NMe2)3", "name": "tris(dimethylamido)silicon", "formula": "C6H18N3Si", "spin": "doublet", "⟨S²⟩_in_ωB97M-V": 0.752, "starts_relaxed": {"by the learned potential": 32, "by DFT, until clearly higher": 1}, "in_PBE0-D3(BJ)": {"bonds_to_the_centre": [{"ligand": "NMe2", "count": 3, "distances_Å": {"Si–N": 1.728}, "bond_order": 0.89, "relaxed_force_constant_N_per_m": 370, "ligand's_intrinsic_charge_e": -0.33}], "angles_degrees": {"N–Si–N": [108, 110]}, "centre's_charge_e": {"intrinsic": 1.02, "Bader": 2.32}, "centre's_intrinsic_spin_population": 0.68, "dipole_moment_D": 0.96, "highest_filled_level_eV": -4.45, "orbital_gap_eV": 3.3, "zero_point_energy_kJ_per_mol": 650.1, "entropy_at_298_K_J_per_mol_K": 510, "strongest_harmonic_infrared_bands_[cm⁻¹,km/mol]": [[1016, 439], [1243, 182], [1325, 171], [2982, 630], [3016, 274]], "atoms_Å": "Si 0.000 0.000 0.000; C -2.294 -1.256 -1.024; N -1.234 -1.208 -0.052; C -1.082 -2.426 0.703; H -3.261 -1.434 -0.537; H -2.355 -0.309 -1.560; H -2.146 -2.060 -1.758; H -0.238 -2.343 1.391; H -0.901 -3.293 0.054; H -1.980 -2.638 1.297; C 0.064 0.941 -2.590; N -0.280 1.191 -1.214; C -0.769 2.521 -0.964; H -0.813 1.019 -3.247; H 0.477 -0.064 -2.700; H 0.816 1.653 -2.955; H -0.973 2.652 0.098; H -1.700 2.715 -1.516; H -0.042 3.284 -1.272; C 1.098 1.516 2.009; N -0.021 0.727 1.562; C -1.047 0.552 2.556; H 1.855 1.578 1.225; H 1.572 1.080 2.899; H 0.791 2.539 2.265; H -0.662 0.051 3.454; H -1.862 -0.047 2.151; H -1.459 1.520 2.874"}}, {"species": "SH", "name": "sulfanyl radical", "formula": "HS", "smiles": "[SH]", "spin": "doublet", "⟨S²⟩_in_ωB97M-V": 0.753}], "run_times": ["search over shapes, conformers and spins, with the learned potential OrbMol-v2, 3 runs (2 to 30 atoms): 11 to 140 s each on 4 vCPUs (AMD EPYC).", "PBE0-D3(BJ) relaxations and vibrations, in the DFT code, 2 runs (28 to 30 atoms): 95 to 548 s each on 16 vCPUs (AMD EPYC, Intel Xeon).", "single points in four functionals, with PBE0's charges and bond orders, in the DFT code, 2 runs (28 to 30 atoms): 55 to 198 s each on 16 vCPUs (AMD EPYC).", "PBE0-D3(BJ) relaxations and vibrations, in the DFT code (2 atoms): 5 s on 4 vCPUs (AMD EPYC).", "single points in four functionals, with PBE0's charges and bond orders, in the DFT code (2 atoms): 8 s on 4 vCPUs (AMD EPYC).", "CCSD(T) in a triple-zeta basis, and MP2 in a quadruple-zeta one, in the DFT code, 2 runs (28 to 30 atoms): 46 to 60 s each on one H200.", "CCSD(T) in a triple-zeta basis, and MP2 in a quadruple-zeta one, in the DFT code (2 atoms): 4 s on 4 vCPUs (AMD EPYC).", "PBE0-D3(BJ) single points of the two unrelaxed fragments, in the DFT code (28 atoms): 10 s on 8 vCPUs (AMD EPYC)."]}